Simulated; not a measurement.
{"formula": "Ni3(BO3)2", "space_group": "Pnnm", "property": "relaxed structure and ground state", "method": {"name": "PBE", "program": "dft", "in_general": "The crystal is relaxed with density functional theory in a plane-wave PAW code, using PBE, a GGA functional, with spin. DFT starts from a learned potential's guess (PET-MAD or PET-OMat) where that lies near the starting structure, and from the starting structure too where the guess goes far. A few collinear magnetic orders are tried wherever a moment survives, and the relaxation keeps the starting symmetry unless such an order lowers it. All this is at 0 K, for perfectly ordered crystals, without zero-point energy, spin–orbit coupling, a Hubbard U or long-range dispersion forces."}, "values": {"volume_Å3_per_atom": 9.29, "density_g_per_cm3": 4.77, "formation_energy_eV_per_atom": -1.414, "band_gap_eV": 1.07, "least_direct_gap_eV": 1.11, "magnetic_order": "antiferromagnetic", "net_spin_moment_μB_per_formula_unit": 0.0, "largest_atomic_spin_moment_μB": 1.55}, "structure": {"cell": {"a": 4.471, "b": 5.473, "c": 8.356}, "sites": [["Ni", "2a", 0, 0, 0], ["Ni", "4f", 0, 0.5, 0.1836], ["B", "4g", 0.4597, 0.2525, 0], ["O", "4g", 0.2438, 0.6764, 0], ["O", "8h", 0.2002, 0.7008, 0.3596]], "relaxed_in": "PBE", "starting_structure": "a measured one from the Crystallography Open Database", "before_relaxation": {"space_group": "Pnnm", "cell": {"a": 4.459, "b": 5.396, "c": 8.297}, "sites": [["Ni", "2a", 0, 0, 0], ["Ni", "4f", 0, 0.5, 0.1843], ["B", "4g", 0.4561, 0.2551, 0], ["O", "4g", 0.2489, 0.6757, 0], ["O", "8h", 0.2012, 0.7011, 0.3601]]}}, "measured": ["Measured at an unlisted temperature: a = 4.459 Å, b = 5.396 Å and c = 8.297 Å (Zeitschrift für Kristallographie 166, 129, 1984; COD 9011451). The relaxed volume is 2.4% larger. In the measured cell, the relaxed fractional coordinates put every atom within 0.03 Å of its measured place."], "notes_on_the_results": {"notes": ["Relaxed Ni₃(BO₃)₂: space group Pnnm, 22 atoms in the primitive cell, 9.29 Å³ per atom, 4.77 g/cm³", "Neighbours: Ni1 has 6 O (2 at 2.08 and 4 at 2.09 Å) [NiO₆ octahedron, angles 68 to 112°]. Ni2 has 6 O (2 at 2.04, 2 at 2.12 and 2 at 2.15 Å) [NiO₆ octahedron, angles 81 to 105°]. B has 3 O (1 at 1.38 and 2 at 1.40 Å). O1 has 1 B at 1.38 Å and 3 Ni (1 at 2.08 and 2 at 2.12 Å). O2 has 1 B at 1.40 Å and 3 Ni (1 at 2.04, 1 at 2.09 and 1 at 2.15 Å). The shortest Ni–Ni distance is 3.07 Å.", "Formation energy: −1.414 eV per atom, from ferromagnetic fcc Ni (space group Fm-3m), α-rhombohedral B (space group R-3m) and O₂ molecules.", "Magnetism: antiferromagnetic, with no net moment. Spins are parallel out to 3.14 Å, and opposed in half of the Ni1–Ni2 pairs at 3.46 Å and in half of the Ni2–Ni2 pairs at 3.70 Å. The moments within atomic spheres, whose radii are about 0.4 of each atom's shortest bond and so grow with it, are Ni1 ±1.52; Ni2 ±1.55; O1 ±0.10; O2 ±0.12 and ±0.05 μB.", "This is the lowest state found from 27 collinear starts. On the structure relaxed from parallel spins, rougher runs with fewer k-points give the states these energies in meV per Ni, by the share of pairs that are opposed: this order (none of Ni2–Ni2 at 3.08 Å, half of Ni1–Ni2 at 3.46 Å and 2/5 of Ni1–Ni1 at 5.48 Å), −23; all of Ni2–Ni2 at 3.08 Å, half of Ni1–Ni2 at 3.46 Å and none of Ni1–Ni1 at 5.48 Å, −19.3; all of Ni2–Ni2 at 3.08 Å, half of Ni1–Ni2 at 3.46 Å and 4/5 of Ni1–Ni1 at 5.48 Å, −19.0; parallel, 0. With each relaxed and with the full k-points, this state lies 24 meV per Ni below parallel spins. The list leaves out further states, from −17.6 up.", "Band gap (PBE): 1.07 eV, indirect. The least direct gap is 1.11 eV. That is in the zone of the magnetic cell, which is twice as large as the crystal's primitive cell and folds its bands."]}, "run_times": {"this_calculation": ["PBE single point, 24 runs: from 10 s (22 atoms, 72 k-points, light settings) to 2.2 min (44 atoms, 36 k-points, spin-polarised, light settings) on 4 vCPUs, summing to 19 min.", "PBE single point, 10 runs (spin-polarised): from 9 s (44 atoms, 32 k-points, light settings) to 47 s (44 atoms, 120 k-points) on 16 vCPUs, summing to 3.2 min.", "PBE relaxation, 2 runs (spin-polarised): 45 s (22 atoms, 108 k-points, 8 steps) and 4.6 min (44 atoms, 120 k-points, 5 steps) on 16 vCPUs (AMD EPYC).", "PBE single point with band energies, 3 runs (44 atoms, 120 k-points, spin-polarised): from 29 s (bands at 15 k-points) to 98 s (bands at 72 k-points) on 16 vCPUs, summing to 3.4 min.", "Together these used 4.5 vCPU-hours."]}}